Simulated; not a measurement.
{"formula": "C14H18N2S6", "space_group": "P-1", "property": "spin–orbit splittings at the band edges", "method": {"name": "r²SCAN with spin–orbit coupling", "program": "dft", "known_error": "In our tests on 11 semiconductors with no atom heavier than tellurium, r²SCAN's split-off energies were typically 5% under the measured ones (in Carrier and Wei, arXiv:cond-mat/0403409), while its gaps are usually too narrow, and its spin splittings have had only one test against measurement (Sakano et al., arXiv:1205.3005)."}, "notes": ["The bands, and so the gap, were made self-consistent with spin–orbit coupling, with no atom moved.", "The crystal has an inversion, which with time reversal keeps every level twofold, so no band's spins are split.", "Coordinates of k are in the reciprocal axes of the conventional cell."], "caution": "The crystal's structure or ground state is in some doubt; see the notes after the results.", "structure": {"cell": {"a": 4.355, "b": 7.037, "c": 13.911, "alpha": 91.22, "beta": 94.84, "gamma": 96.58}, "sites": [["C", "2i", -0.0089, 0.46, 0.2546], ["C", "2i", 0.001, 0.2881, 0.4125], ["C", "2i", 0.1906, 0.3768, 0.3344], ["C", "2i", 0.2071, 0.2189, 0.4952], ["C", "2i", 0.2461, 0.4265, 0.1026], ["C", "2i", 0.3308, 0.7204, 0.1867], ["C", "2i", 0.4511, 0.5356, 0.0419], ["H", "2i", 0.0742, 0.169, 0.5548], ["H", "2i", 0.1216, 0.422, 0.7176], ["H", "2i", 0.1385, 0.6062, 0.5601], ["H", "2i", 0.1633, 0.8311, 0.619], ["H", "2i", 0.182, 0.6501, 0.7804], ["H", "2i", 0.3178, 0.2693, 0.3026], ["H", "2i", 0.3295, 0.1018, 0.4712], ["H", "2i", 0.3622, 0.4918, 0.366], ["H", "2i", 0.3837, 0.3338, 0.5237], ["N", "2i", 0.1823, 0.5378, 0.1798], ["S", "2i", 0.1089, 0.199, 0.0843], ["S", "2i", 0.3147, 0.8811, 0.2726], ["S", "2i", 0.4467, 0.232, 0.9116]], "relaxed_in": "r²SCAN+rVV10", "starting_structure": "a measured one from the Crystallography Open Database"}, "values": {"r²SCAN_gap_without_the_coupling_eV": 1.0, "r²SCAN_gap_with_the_coupling_eV": 1.0, "valence_top_at": "near k = (0.02, 0.45, −0.48)", "conduction_bottom_at": "zone-boundary point k = (0.5, 0, −0.5)", "valence_spin_splitting_meV": 0, "valence_spin_splitting_coefficient_α_eV_Å": 0, "conduction_spin_splitting_meV": 0, "conduction_spin_splitting_coefficient_α_eV_Å": 0}, "ground_state": {"method": "r²SCAN+rVV10", "program": "dft", "energy_above_hull_meV_per_atom": 147, "magnetic_order": "none"}, "notes_on_the_results": {"notes": ["Without the coupling, neither edge is a threefold level that lies clear of the other bands, so no split-off energy is given.", "The remaining notes are on the crystal's structure and ground state.", "In our tests on crystals of molecules, so narrow a gap in r²SCAN+rVV10 was typically 25 to 40% narrower than HSE06's, which may itself be too narrow."]}, "run_times": {"this_property": ["r²SCAN single point, 2 runs (40 atoms): 7 s (30 k-points) and 13 s (96 k-points) on 16 vCPUs (AMD EPYC).", "r²SCAN single point with band energies, 3 runs (40 atoms, 30 k-points): from 7 s (bands at 45 k-points) to 18 s (bands at 95 k-points) on 16 vCPUs (AMD EPYC), summing to 33 s.", "r²SCAN+SOC single point with band energies (40 atoms, 30 k-points, with a search for the band edges over many further k-points): 21 s on 16 vCPUs (AMD EPYC).", "Together these used 20 vCPU-minutes."]}}